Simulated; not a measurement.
{"formula": "NbFeRuGa", "space_group": "F-43m", "property": "altermagnetism and spin splitting", "method": {"name": "r²SCAN", "program": "dft", "known_error": "Its classing of a given order agreed with a second analysis for all 137 antiferromagnets in our tests, so it is as sure as the calculated order and structure."}, "notes": ["In the calculated order, spins are opposed in half of the Fe–Fe pairs at 4.27 Å and in all at 6.04 Å. The real crystal's pattern can be another.", "The remaining notes are on the crystal's structure and ground state.", "r²SCAN puts the magnetic metals Cr, Fe and Co too low in energy beside many of their compounds, so one that has been made can seem unstable, most of all where that element is among its competing phases.", "r²SCAN can choose the wrong magnetic order, or give one to a crystal that really has none."], "caution": "The crystal's structure or ground state is in some doubt; see the notes after the results.", "structure": {"cell": {"a": 6.042}, "sites": [["Nb", "4a", 0, 0, 0], ["Fe", "4c", 0.25, 0.25, 0.25], ["Ru", "4d", 0.75, 0.75, 0.75], ["Ga", "4b", 0.5, 0.5, 0.5]], "relaxed_in": "r²SCAN", "starting_structure": "a calculated one from the Open Quantum Materials Database"}, "values": {"is_altermagnet": false, "largest_spin_moment_within_a_sphere_μB": 0.79}, "ground_state": {"method": "r²SCAN", "program": "dft", "energy_above_hull_meV_per_atom": 98, "magnetic_order": "antiferromagnetic"}, "notes_on_the_results": {"notes": ["It isn't an altermagnet, since a translation takes one spin's atoms to the other's, which makes the two spins' bands the same at every k-point. None of the orders that were searched is one.", "The remaining notes are on the crystal's structure and ground state.", "Calculated moments can open a gap as narrow as this crystal's in one that is really a metal, as r²SCAN's do in TaSe₂, though a real gap may also be wider."]}}